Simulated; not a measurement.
{"formula": "Sr2CoSbO6", "space_group": "I4/mmm", "property": "altermagnetism and spin splitting", "method": {"name": "r²SCAN+U (U = 2.3 eV on Co)", "program": "dft", "known_error": "Its classing of a given order agreed with a second analysis for all 137 antiferromagnets in our tests, so it is as sure as the calculated order and structure."}, "notes": ["These values belong to the calculated collinear order, which may well not be the real one, and another order would have others.", "In the calculated order, spins are opposed in all of the Co–Co pairs at 5.57 Å and in none at 5.66 Å. The real crystal's pattern can be another.", "The values leave out spin–orbit coupling.", "The remaining notes are on the crystal's structure and ground state.", "In our tests on oxides, the gap in r²SCAN with a U missed measured ones by 0.5 eV on average, and was about as often too wide as too narrow.", "r²SCAN+U can choose the wrong magnetic order, or give one to a crystal that really has none.", "With a U, an order of the d orbitals can distort a crystal far more than it really does."], "caution": "The crystal's structure or ground state is in some doubt; see the notes after the results.", "structure": {"cell": {"a": 5.66, "c": 7.743}, "sites": [["Sr", "4d", 0, 0.5, 0.25], ["Co", "2a", 0, 0, 0], ["Sb", "2b", 0, 0, 0.5], ["O", "4e", 0, 0, 0.2435], ["O", "8h", 0.2551, 0.2551, 0]], "relaxed_in": "r²SCAN+U (U = 2.3 eV on Co)", "starting_structure": "a calculated one from the Open Quantum Materials Database"}, "values": {"is_altermagnet": false, "largest_spin_moment_within_a_sphere_μB": 2.98}, "ground_state": {"method": "r²SCAN+U", "program": "dft", "energy_above_hull_meV_per_atom": 12, "magnetic_order": "antiferromagnetic", "kind_of_order_is_decided_in_this_method": false}, "notes_on_the_results": {"notes": ["It isn't an altermagnet, since a translation takes one spin's atoms to the other's, which makes the two spins' bands the same at every k-point. None of the orders that were searched is one.", "The remaining notes are on the crystal's structure and ground state.", "The crystal's relaxation began in space group Fm-3m with 10 atoms in the primitive cell, and didn't keep that symmetry.", "Another structure of this formula, one from the Materials Project in space group C2/m, lies 7 meV per atom below the crystal."]}}